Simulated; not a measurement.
{"formula": "CaHPO4", "space_group": "P1", "property": "surface energy and band edges", "of": {"face": "(0 0 1)", "terminations": ["O, with H at 0.08 Å, H at 0.23 Å, O at 0.31 Å and O at 1.00 Å beneath it as cut", "O, with H at 0.23 Å beneath it as cut"]}, "method": {"name": "r²SCAN on a slab", "program": "dft"}, "notes": ["The slab's two sides differ, so its energy and stress are their means, and any pair of numbers is in the order of the terminations.", "The slab is bare and stoichiometric. A learned potential (PET-OMat) chose its cut.", "The remaining notes are on the crystal's structure and ground state.", "The gap in r²SCAN is typically 20 to 30% too narrow, by our tests."], "caution": "Some of these results are doubtful; see the notes after them.", "structure": {"cell": {"a": 6.63, "b": 6.913, "c": 7.003, "alpha": 75.92, "beta": 83.64, "gamma": 88.43}, "sites": [["Ca", "1a", 0, 0, 0], ["Ca", "1a", 0.1229, 0.4108, 0.5453], ["Ca", "1a", 0.395, 0.8995, 0.6055], ["Ca", "1a", 0.7236, 0.5485, 0.939], ["H", "1a", 0.3056, 0.2559, 0.218], ["H", "1a", 0.5622, 0.7005, 0.2961], ["H", "1a", 0.6759, 0.2366, 0.8138], ["H", "1a", 0.8261, 0.1736, 0.3173], ["P", "1a", 0.1833, 0.5012, 0.986], ["P", "1a", 0.5034, 0.9983, 0.0608], ["P", "1a", 0.6124, 0.4059, 0.4768], ["P", "1a", 0.9389, 0.9171, 0.5476], ["O", "1a", 0.0389, 0.6697, 0.0111], ["O", "1a", 0.0494, 0.0586, 0.6408], ["O", "1a", 0.0682, 0.3559, 0.9012], ["O", "1a", 0.0823, 0.7486, 0.5205], ["O", "1a", 0.2293, 0.3877, 0.2053], ["O", "1a", 0.3497, 0.9857, 0.9214], ["O", "1a", 0.3826, 0.5702, 0.8622], ["O", "1a", 0.4075, 0.0442, 0.252], ["O", "1a", 0.444, 0.2551, 0.5583], ["O", "1a", 0.5018, 0.6173, 0.4319], ["O", "1a", 0.6444, 0.816, 0.1], ["O", "1a", 0.6621, 0.177, 0.9615], ["O", "1a", 0.7299, 0.3813, 0.2838], ["O", "1a", 0.7374, 0.8486, 0.6676], ["O", "1a", 0.7601, 0.4045, 0.6313], ["O", "1a", 0.8982, 0.0382, 0.3293]], "relaxed_in": "r²SCAN", "starting_structure": "a calculated one from the Materials Project", "slab": {"atoms": 84, "thickness_A": 20.3, "surface_cell": {"a": 6.63, "b": 6.91, "gamma": 88.4}}}, "values": {"mean_surface_energy_J_per_m2": null, "ionisation_energy_eV": null, "electron_affinity_eV": null}, "ground_state": {"method": "r²SCAN", "program": "dft", "energy_above_hull_meV_per_atom": 0, "magnetic_order": "none"}, "notes_on_the_results": {"notes": ["As cut, the slab has an electric field inside, from a polar cut or from charge that passes between its sides, and it wasn't relaxed. Another termination of this face needn't have one. Such a field tilts a slab's levels, and makes its energy depend on its thickness. So its figures are unreliable, and none is given as a value.", "The cut breaks 8.7 Ca–O (2.41 to 2.45 Å) bonds per nm², besides 2.2 H–O (1.46 Å) contacts, for the two new faces together.", "The remaining notes are on the crystal's structure and ground state.", "Learned potentials relaxed some other structures of this formula and put them higher, and DFT didn't calculate them, so one may still be lower."], "on_the_method": {"known_error": "None applies, since it gives no value."}}, "run_times": {"this_property": ["The learned potential PET-OMat, first guess at the structure, which DFT may not use (28 atoms): 19 s on 4 vCPUs (AMD EPYC).", "The learned potential PET-OMat, screening and relaxations of candidate slabs, 6 runs (at most 128 atoms): from 3.4 min (1 face) to 19 min (15 faces) on 16 vCPUs, summing to 53 min.", "r²SCAN single point, 18 runs: from 11 s (28 atoms, 45 k-points) to 9.4 min (168 atoms, 36 k-points, cell with vacuum) on 16 vCPUs (AMD EPYC), summing to 43 min.", "r²SCAN single point (28 atoms, 48 k-points): 7 s on 16 vCPUs (AMD EPYC).", "r²SCAN single point, 2 runs (28 atoms): 16 s (36 k-points) and 47 s (48 k-points) on 4 vCPUs.", "r²SCAN single point with band energies, 2 runs (28 atoms, bands at 1 k-point): 20 s (3×3×3 k-mesh) and 21 s (24 k-points) on 4 vCPUs (AMD EPYC).", "HSE06 single point (28 atoms, 3×3×3 k-mesh): 22 s on 16 vCPUs (AMD EPYC).", "Together these used 26 vCPU-hours.", "These runs were for 7 cuts of its faces together."]}}